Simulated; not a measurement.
{"formula": "Ga2Al4O8(O2)", "space_group": "Pnnm", "property": "refractive index and optical absorption", "method": {"name": "r²SCAN by independent particles, moved to HSE06's gap, without excitons, local fields, phonons or spin–orbit coupling", "program": "dft", "known_error": "In our tests on 54 crystals with direct gaps over 1.2 eV, it missed the refractive index measured below the gap by 3% on average, while Abbe numbers were about a quarter too high, and absorption near the edge was often only half the measured."}, "notes": ["Local fields, which are strong in a molecule or a molecular ion, would lower the index most along its bonds, and can halve the birefringence.", "Coordinates of k are in the reciprocal axes of the conventional cell.", "The remaining notes are on the crystal's structure and ground state.", "The gap in r²SCAN is typically 20 to 30% too narrow, by our tests."], "structure": {"cell": {"a": 7.838, "b": 8.345, "c": 5.875}, "sites": [["Ga", "4g", 0.1984, 0.2794, 0], ["Al", "4e", 0, 0, 0.2493], ["Al", "4g", 0.2073, 0.7004, 0], ["O", "4g", 0.006, 0.5869, 0], ["O", "4g", 0.1019, 0.8844, 0], ["O", "4g", 0.3821, 0.4057, 0], ["O", "8h", 0.1757, 0.1609, 0.2556]], "relaxed_in": "r²SCAN", "starting_structure": "a calculated one from the Alexandria database"}, "values": {"refractive_index_at_long_wavelengths": 1.63, "electronic_permittivity": 2.67, "refractive_index_at_589_nm": 1.65, "refractive_index_at_589_nm_by_polarisation": {"along a": 1.62, "along b": 1.72, "along c": 1.61}, "birefringence_at_long_wavelengths": 0.097, "birefringence_at_589_nm": 0.107, "abbe_number": 55, "onset_of_direct_absorption_at_1_per_μm_eV": 5.91, "onset_above_band_gap_eV": 0.24, "onset_of_direct_absorption_at_10_per_μm_eV": 6.28, "direct_absorption_at_589_nm_per_μm": 0, "efficiency_of_an_ideal_solar_cell_0.5_μm_thick_by_direct_absorption_percent": 0.0}, "ground_state": {"method": "r²SCAN", "program": "dft", "energy_above_hull_meV_per_atom": 111, "magnetic_order": "none"}, "notes_on_the_results": {"notes": ["Every transition is moved up by 1.38 eV, which makes the least direct gap 5.72 eV, as in HSE06. The band gap in HSE06 is 5.66 eV, and without phonons nothing is absorbed between the two.", "The transition across r²SCAN's least direct gap, at a point near k = (0, 0.33, 0), is forbidden or nearly so: its Kane energy 2|p|²/m is under 0.01 eV. The first transition at that point whose mean Kane energy is 1 eV or more lies 0.80 eV higher.", "The polarisations' onsets lie close together: their spread, from where one reaches 1 per μm to where all do, is 0.03 eV.", "Up to 13 eV, the mean ε₂, smoothed, has peaks of 2.1 at 6.6 eV and 1.6 at 9.6 eV.", "The onsets share the error of HSE06's gap. In our tests on crystals other than halides to which it gave 4 to 6 eV, HSE06 missed 14 measured band gaps by 0.4 eV on average, nearly always too narrow, and 28 edges of absorption by as much, either way."]}, "run_times": {"this_property": ["HSE06 single point with band energies (32 atoms, 16 k-points, bands at 1 k-point): 16 s on 16 vCPUs (AMD EPYC).", "r²SCAN single point with independent-particle optics, 2 runs (32 atoms, 48 k-points): 26 s (1 k-point for the optics, 52 empty bands) and 9.1 min (87 empty bands) on 4 vCPUs (AMD EPYC).", "Together these used 42 vCPU-minutes."]}}